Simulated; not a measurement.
{"material": "amorphous Zr₃₆Hf₃₄La₃₀ oxide", "family": "amorphous high-κ oxides", "design": {"base": "Hf", "second": "Zr", "second_percent": 36, "third": "La", "third_percent": 30, "fourth": null, "fourth_percent": 0, "nitrogen": 0}, "nominal_atomic_percent": {"Hf": 11.93, "La": 10.53, "O": 64.91, "Zr": 12.63}, "method": "One cell of this glass, which learned potentials quenched from the melt and DFT then relaxed. One cell's values scatter about the glass's. Springs kept the hot anions from pairing. So fast a quench leaves more disorder than a real glass has, and the composition may really crystallise or unmix. VASP then calculated the cells in r²SCAN+rVV10 at one k-point, without spin. A cell counts as relaxed if no force is over 0.15 eV/Å. A learned potential proposes how the ions follow a strain or a field, and directions in which it slides are pinned. That can leave one cell's modulus a fifth too high. The moduli are Voigt's averages, an upper bound. Neighbours are counted within 1.32 times the cation's usual distance to its three nearest anions, and their means are over the cations. The mean bond length averages each kind of bond's median. The formation energy is from the elements' crystals and molecules, whose runs had their own cutoff and k-meshes, with no correction. The electrons' responses are plain r²SCAN's. The spectrum is of independent electrons on a finer mesh, with the empty bands raised by HSE06's shift. Tauc's line is fitted where α is 30,000 to 200,000 per cm, and no gap is given where it ends well below the cells' lowest transitions. The index is at 633 nm, from ε∞ in a finite field, with that spectrum's dispersion.", "check_against_measurements": {"summary": "Against measurements on dense films and bulk glasses of oxides and oxynitrides, this method's mean error, and its root-mean-square error in a change, were: density 1% low and 5% (45 cases); Young's modulus 18% low and 21% (29 cases); index 1% high and 3% (34 cases); dielectric constant κ 3% low and 37% (76 cases); Tauc gap 13% low and 23% (31 cases, and 1 with no value). Over amorphous materials of all sorts, they were 1% high and 2% for 50 bond lengths, and 1% high and 13% for 53 coordination numbers. No formation energy or thermal conductivity was compared.", "properties": {"density": {"bar": "met", "least_change_taken_as_resolved": "12%"}, "Young's modulus": {"bar": "missed, with an error in a change of 21% (23% among films), against a bar of 11% and 64% for predicting no change", "least_change_taken_as_resolved": "26%"}, "refractive index": {"bar": "missed, with an error in a change of 4.1% among films, against a bar of 3.5% and 19% for predicting no change", "least_change_taken_as_resolved": "7%"}, "dielectric constant κ": {"bar": "missed, with an error in a change of 37% (45% among films), against a bar of 15% and 90% for predicting no change", "least_change_taken_as_resolved": "57%"}, "Tauc gap": {"bar": "missed, with an error in a change of 23%, against a bar of 9% and 39% for predicting no change", "least_change_taken_as_resolved": "26%"}, "mean bond length": {"bar": "missed, with an error in a change of 2.7% among films, against a bar of 2% and 22% for predicting no change", "least_change_taken_as_resolved": "4%"}, "mean coordination number": {"bar": "missed, with an error in a change of 13% (15% among films), against a bar of 10% and 69% for predicting no change", "least_change_taken_as_resolved": "17%"}}}, "known_limit": "In the comparison with measurements, five of nine films with much La or Zr had a calculated κ of 1.6 to 1.8 times the measured one, though two of LaLuO₃ had a third too little. So a rise in κ that comes from adding either may not be real.", "atoms_in_the_cell": {"Hf": 12, "La": 10, "O": 65, "Zr": 13}, "density_g_per_cm3": 6.971, "youngs_modulus_gpa": 130.667, "mean_coordination": 6.514, "mean_bond_length_angstrom": 2.242, "formation_energy_ev_per_atom": -3.734, "bulk_modulus_gpa": 116.945, "shear_modulus_gpa": 49.73, "failures": [], "structure_from_the_learned_potential": {"cubic_cell_side_angstrom": 11.132, "positions_angstrom": {"Hf": [[10.248, 8.68, 2.769], [9.773, 2.087, 9.271], [1.916, 5.419, 9.129], [8.917, 6.752, 5.635], [6.86, 5.791, 9.002], [4.159, 7.414, 9.685], [7.39, 2.87, 0.404], [0.422, 3.894, 6.587], [9.283, 5.347, 0.582], [4.277, 10.382, 10.753], [6.626, 2.509, 7.707], [9.395, 0.653, 2.512]], "La": [[0.894, 0.188, 5.279], [3.192, 9.163, 2.981], [2.721, 1.899, 8.877], [6.483, 3.559, 3.766], [8.029, 8.457, 0.059], [0.326, 10.227, 10.819], [4.594, 0.848, 5.703], [10.344, 3.973, 3.582], [4.221, 4.34, 0.484], [1.302, 6.513, 1.328]], "O": [[4.14, 5.338, 9.066], [8.231, 1.184, 1.014], [2.328, 7.582, 8.599], [3.826, 8.497, 0.177], [6.407, 4.458, 7.553], [2.359, 4.019, 7.566], [4.997, 0.924, 9.805], [6.321, 10.047, 10.969], [0.225, 2.598, 8.147], [9.299, 3.558, 10.553], [5.458, 8.408, 3.115], [2.48, 4.584, 2.132], [0.175, 5.901, 10.132], [7.47, 2.029, 9.581], [7.559, 8.423, 5.722], [1.001, 8.84, 1.828], [3.677, 10.797, 1.431], [6.801, 2.199, 5.681], [5.572, 0.242, 3.515], [10.049, 8.527, 9.664], [9.23, 0.092, 9.376], [7.636, 9.314, 8.515], [4.984, 4.775, 5.139], [8.737, 2.43, 7.45], [11.03, 4.527, 1.381], [3.004, 6.107, 6.026], [7.734, 5.807, 4.244], [4.008, 2.801, 3.9], [8.102, 8.514, 2.978], [7.518, 6.497, 1.173], [2.005, 3.75, 10.308], [6.438, 0.37, 7.536], [2.699, 0.301, 7.028], [2.228, 6.913, 3.711], [6.446, 4.381, 10.445], [5.502, 6.909, 7.575], [8.379, 6.318, 7.576], [5.683, 2.611, 1.563], [4.573, 2.664, 7.384], [9.772, 11.023, 6.363], [8.726, 2.374, 3.752], [8.624, 6.245, 10.012], [2.877, 2.161, 1.043], [6.112, 7.279, 10.105], [8.22, 11.114, 4.138], [10.058, 7.087, 1.382], [8.226, 4.097, 1.796], [9.654, 10.06, 1.273], [5.088, 5.429, 2.588], [1.385, 4.374, 4.842], [0.25, 1.486, 10.609], [10.786, 2.294, 5.411], [10.567, 7.33, 4.375], [4.473, 9.287, 8.639], [5.264, 9.687, 5.659], [10.717, 10.445, 3.639], [1.845, 8.941, 5.938], [11.033, 1.882, 2.316], [2.481, 10.692, 9.788], [2.859, 0.219, 3.954], [10.249, 7.978, 6.934], [0.537, 5.809, 7.505], [9.964, 4.95, 5.749], [0.49, 10.122, 8.283], [2.86, 6.217, 10.858]], "Zr": [[6.756, 9.73, 4.108], [3.239, 4.954, 3.991], [6.975, 0.051, 9.451], [6.619, 6.772, 2.842], [9.66, 9.746, 7.855], [6.121, 8.753, 7.215], [1.302, 7.065, 5.604], [10.135, 6.755, 8.679], [4.354, 4.84, 7.035], [1.009, 2.817, 0.821], [2.389, 9.569, 7.935], [8.797, 1.495, 5.603], [4.115, 1.354, 2.494]]}}, "structure_relaxed_by_dft": {"cubic_cell_side_angstrom": 11.11, "positions_angstrom": {"Hf": [[10.224, 8.663, 2.766], [9.767, 2.08, 9.279], [1.903, 5.391, 9.106], [8.89, 6.735, 5.62], [6.846, 5.788, 8.985], [4.134, 7.392, 9.662], [7.384, 2.864, 0.41], [0.429, 3.884, 6.572], [9.265, 5.349, 0.572], [4.261, 10.339, 10.761], [6.624, 2.513, 7.711], [9.398, 0.667, 2.511]], "La": [[0.888, 0.175, 5.306], [3.182, 9.154, 3.068], [2.704, 1.882, 8.884], [6.48, 3.548, 3.749], [8.033, 8.445, 0.06], [0.326, 10.216, 10.801], [4.58, 0.873, 5.691], [10.319, 3.992, 3.581], [4.22, 4.318, 0.464], [1.31, 6.522, 1.321]], "O": [[4.133, 5.324, 9.046], [8.237, 1.177, 0.992], [2.311, 7.566, 8.567], [3.786, 8.461, 0.183], [6.41, 4.458, 7.532], [2.356, 4.006, 7.54], [4.985, 0.917, 9.813], [6.3, 10.017, 10.973], [0.225, 2.612, 8.149], [9.277, 3.574, 10.52], [5.438, 8.397, 3.102], [2.419, 4.5, 2.109], [0.17, 5.884, 10.114], [7.467, 2.022, 9.572], [7.542, 8.408, 5.708], [1.003, 8.827, 1.851], [3.644, 10.754, 1.458], [6.788, 2.197, 5.681], [5.554, 0.242, 3.495], [10.055, 8.515, 9.643], [9.219, 0.085, 9.364], [7.614, 9.281, 8.521], [4.983, 4.775, 5.116], [8.732, 2.433, 7.448], [10.999, 4.548, 1.388], [2.999, 6.087, 6.021], [7.715, 5.786, 4.219], [3.996, 2.806, 3.892], [8.077, 8.485, 2.955], [7.497, 6.472, 1.153], [1.993, 3.738, 10.284], [6.431, 0.372, 7.536], [2.695, 0.313, 7.018], [2.249, 6.881, 3.682], [6.433, 4.355, 10.414], [5.476, 6.889, 7.549], [8.355, 6.313, 7.551], [5.689, 2.597, 1.569], [4.571, 2.663, 7.389], [9.721, 10.983, 6.337], [8.712, 2.37, 3.748], [8.605, 6.24, 9.981], [2.911, 2.14, 0.988], [6.088, 7.272, 10.076], [8.204, 11.092, 4.102], [10.034, 7.106, 1.357], [8.22, 4.087, 1.801], [9.634, 10.04, 1.277], [5.04, 5.416, 2.557], [1.371, 4.401, 4.826], [0.255, 1.49, 10.607], [10.78, 2.281, 5.414], [10.544, 7.287, 4.346], [4.465, 9.265, 8.63], [5.245, 9.684, 5.648], [10.693, 10.441, 3.632], [1.87, 8.912, 5.878], [11.027, 1.905, 2.315], [2.474, 10.65, 9.765], [2.837, 0.263, 3.969], [10.224, 7.953, 6.902], [0.535, 5.793, 7.486], [9.94, 4.941, 5.753], [0.493, 10.11, 8.209], [2.85, 6.186, 10.828]], "Zr": [[6.74, 9.712, 4.093], [3.244, 4.931, 3.958], [6.957, 0.045, 9.455], [6.594, 6.757, 2.822], [9.631, 9.727, 7.844], [6.1, 8.738, 7.204], [1.299, 7.023, 5.587], [10.119, 6.742, 8.657], [4.356, 4.828, 7.018], [1.041, 2.854, 0.852], [2.394, 9.549, 7.903], [8.783, 1.499, 5.602], [4.098, 1.349, 2.482]]}}, "run_times": ["melt and quench on the learned potential PET-MAD-S 1.6 (with VASP's single points, to correct its pressure), 6 runs (97 to 102 atoms): 5,037 to 9,894 s each on 4 vCPUs (AMD EPYC).", "r²SCAN+rVV10 relaxation in VASP, 6 runs (97 to 102 atoms): 474 to 1,814 s each on 16 vCPUs (AMD EPYC, Intel Xeon).", "r²SCAN response to a field in VASP, 4 runs (97 to 102 atoms): 2,127 to 4,084 s each on 16 vCPUs (AMD EPYC, Intel Xeon).", "r²SCAN+rVV10 force constants in VASP, 4 runs (97 to 102 atoms): 899 to 1,404 s each on 16 vCPUs (AMD EPYC, Intel Xeon).", "r²SCAN+rVV10 elastic constants in VASP, 6 runs (97 to 102 atoms): 1,483 to 3,264 s each on 16 vCPUs (AMD EPYC, Intel Xeon).", "HSE06 levels in VASP, 4 runs (97 to 102 atoms): 374 to 508 s each on 16 vCPUs (AMD EPYC, Intel Xeon).", "r²SCAN optical spectrum in VASP, 4 runs (97 to 102 atoms): 827 to 1,384 s each on 16 vCPUs (AMD EPYC, Intel Xeon)."]}